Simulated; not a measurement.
{"formula": "Hg3MoTe2F6", "space_group": "C2/m", "property": "Bader charges", "method": {"name": "r²SCAN+U+rVV10 (U = 2.7 eV on Mo), with Bader's analysis of the density", "program": "our DFT code", "known_error": "In our tests on over 100 crystals, our DFT code's and VASP's mean charges of an element differed by 0.01 e in the median, and by about 0.3 e at most, in perchlorates, where our DFT code's match a calculation with all the electrons."}, "notes": ["Sites are numbered by element in the order of the structure's list, and are given only where an element's atoms differ by 0.05 e or more.", "A Bader charge is not an oxidation state: in a salt it's usually smaller, and in an alloy it also counts how the atoms share the space.", "Our own script averages the atoms' charges, and gives any maximum of the density on a bond between two like atoms of a non-metal or metalloid to those atoms.", "The values leave out spin–orbit coupling.", "The remaining notes are on the crystal's structure and ground state.", "r²SCAN+U+rVV10 can choose the wrong magnetic order, or give one to a crystal that really has none."], "caution": "The crystal's structure or ground state is in some doubt; see the notes after the results.", "structure": {"cell": {"a": 13.592, "b": 7.293, "c": 4.9, "beta": 100.28}, "sites": [["Hg", "2a", 0, 0, 0], ["Hg", "4f", 0.25, 0.25, 0.5], ["Mo", "2d", 0, 0.5, 0.5], ["Te", "4i", 0.1989, 0, 0.1026], ["F", "4i", 0.3977, 0, 0.7311], ["F", "8j", 0.0739, 0.2961, 0.7133]], "relaxed_in": "r²SCAN+U+rVV10 (U = 2.7 eV on Mo)", "starting_structure": "a calculated one from the Alexandria database"}, "values": {"mean_charges_e": {"Hg": 0.45, "Mo": 2.61, "Te": 0.22, "F": -0.74}, "charges_of_unlike_sites_e": {"Hg1": 0.49, "Hg2": 0.43}, "mean_basin_volumes_Å3": {"Hg": 25.6, "Mo": 10.6, "Te": 31.1, "F": 14.9}}, "ground_state": {"method": "r²SCAN+U+rVV10", "program": "our DFT code", "energy_above_hull_meV_per_atom": 0, "magnetic_order": "ferromagnetic", "kind_of_order_is_decided_in_this_method": false}, "notes_on_the_results": {"notes": ["The remaining notes are on the crystal's structure and ground state.", "The magnetic order is undecided, since the lowest states are too close to rank with confidence.", "The gap depends on the order: in r²SCAN+U+rVV10 and on the same k-points, another state, with opposed spins and no net moment, has a gap that is 0.15 eV wider.", "The gap in r²SCAN+U+rVV10 may be too narrow, but a U on Mo or W can also open a gap in a crystal that is really a metal."]}, "run_times": {"this_property": ["Our DFT code, r²SCAN+U+rVV10 single point with Bader charges (12 atoms, 192 k-points, spin-polarised): 44 s on 16 vCPUs (AMD EPYC)."]}}